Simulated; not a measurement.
{"formula": "Sr7Ir4O19", "space_group": "P-1", "property": "electronic permittivity and Born charges", "method": {"name": "HSE06 perturbation theory, with the ions held, on the structure from r²SCAN, in its magnetic order", "program": "dft", "known_error": "In our tests of HSE06 on 15 magnetic insulators, beside four in which it gave no value or didn't finish, the electronic permittivity was typically 6% from the measured one, and no crystal's mean error was much over 10%, except in two compounds of Eu, whose values were 20 and 51% too high, but no tested crystal had a moment on a 4d or 5d metal."}, "notes": ["The indices and the reflectance, at normal incidence, hold well below the gap and above the vibrations, and the polarisability is by Clausius and Mossotti's relation. A single permittivity is a mean over directions, and the single index and the reflectance follow from the mean electronic permittivity. The principal indices are listed lowest first, and the birefringence is their spread.", "Tensors have x along a and y in the plane of a and b, and a Born tensor is that of the atom at its site's listed position, with a row for each direction of the field. An element's sites are numbered in the structure's order.", "The structure's stability wasn't tested in HSE06.", "The values leave out spin–orbit coupling.", "The remaining notes are on the crystal's structure and ground state.", "With spin–orbit coupling a gap in r²SCAN is usually too narrow, so it needn't be nearer the real one than the gap without.", "The magnetic orders were compared without spin–orbit coupling, which is strong on Ir, and can change which is lowest.", "r²SCAN can choose the wrong magnetic order, or give one to a crystal that really has none."], "caution": "Some of these results are doubtful; see the notes after them.", "structure": {"cell": {"a": 5.528, "b": 7.363, "c": 10.489, "alpha": 97.71, "beta": 90.8, "gamma": 111.53}, "sites": [["Sr", "1a", 0, 0, 0], ["Sr", "2i", 0.087, 0.1628, 0.6634], ["Sr", "2i", 0.2887, 0.5845, 0.9095], ["Sr", "2i", 0.3593, 0.7116, 0.5433], ["Ir", "2i", 0.1695, 0.3376, 0.2801], ["Ir", "2i", 0.4698, 0.9328, 0.179], ["O", "1d", 0.5, 0, 0], ["O", "2i", 0.0072, 0.4964, 0.663], ["O", "2i", 0.1179, 0.2138, 0.4369], ["O", "2i", 0.1248, 0.7696, 0.1323], ["O", "2i", 0.1607, 0.8851, 0.7872], ["O", "2i", 0.1849, 0.397, 0.1108], ["O", "2i", 0.3755, 0.1695, 0.2162], ["O", "2i", 0.3975, 0.2619, 0.8739], ["O", "2i", 0.4524, 0.9084, 0.3546], ["O", "2i", 0.4909, 0.5245, 0.3465]], "relaxed_in": "r²SCAN", "starting_structure": "a guess, made by putting other elements into another crystal's structure, and relaxing or resizing it with learned potentials"}, "values": {"electronic_permittivity": 5.77, "refractive_index": 2.4, "principal_refractive_indices": [2.331, 2.41, 2.464], "birefringence": 0.134, "reflectance_below_the_gap": 0.17, "electronic_polarisability_Å3_per_formula_unit": 57.5, "electronic_permittivity_tensor": [[5.81, 0.07, 0.05], [0.07, 6.03, -0.13], [0.05, -0.13, 5.47]], "born_charges_e": [{"site": "Sr1", "mean": 2.44, "tensor": [[3.22, -0.22, 0.05], [-0.14, 1.31, 0.33], [-0.07, 0.34, 2.81]]}, {"site": "Sr2", "mean": 2.98, "tensor": [[3.1, -0.03, -0.08], [0.01, 3.14, -0.81], [0.01, -0.37, 2.69]]}, {"site": "Sr3", "mean": 2.93, "tensor": [[2.74, 0.06, 0.05], [0.02, 3.39, -0.07], [0.06, -0.15, 2.66]]}, {"site": "Sr4", "mean": 2.76, "tensor": [[2.49, 0.04, -0.01], [-0.03, 2.0, 0.55], [-0.01, 0.11, 3.8]]}, {"site": "Ir1", "mean": 6.11, "tensor": [[6.84, 0.25, 0.17], [-0.44, 5.75, 0.54], [-0.04, 0.6, 5.73]]}, {"site": "Ir2", "mean": 6.37, "tensor": [[6.94, -0.15, -0.04], [0.45, 5.79, -0.19], [0.1, 0.06, 6.39]]}, {"site": "O1", "mean": -2.74, "tensor": [[-1.44, -0.01, -0.06], [-0.05, -1.75, 1.24], [0.02, 1.47, -5.04]]}, {"site": "O2", "mean": -2.23, "tensor": [[-2.95, 0.77, 0.73], [0.76, -2.06, -0.42], [0.65, -0.41, -1.7]]}, {"site": "O3", "mean": -2.52, "tensor": [[-1.69, -0.01, -0.07], [0.01, -2.25, 1.06], [0.03, 1.03, -3.62]]}, {"site": "O4", "mean": -2.07, "tensor": [[-3.02, -0.76, -0.52], [-0.86, -1.68, -0.14], [-0.36, -0.14, -1.52]]}, {"site": "O5", "mean": -2.78, "tensor": [[-3.65, -1.96, -0.74], [-2.17, -3.2, -0.84], [-0.76, -0.77, -1.5]]}, {"site": "O6", "mean": -2.15, "tensor": [[-1.5, 0.07, -0.14], [0.1, -1.75, 0.55], [-0.15, 0.35, -3.2]]}, {"site": "O7", "mean": -2.76, "tensor": [[-3.58, 1.92, 0.86], [1.94, -3.16, -0.77], [0.77, -0.7, -1.55]]}, {"site": "O8", "mean": -2.03, "tensor": [[-2.63, 0.84, 0.46], [1.03, -1.92, -0.47], [0.36, -0.28, -1.54]]}, {"site": "O9", "mean": -2.2, "tensor": [[-1.3, -0.05, 0.16], [-0.1, -1.63, 0.85], [0.05, 0.42, -3.69]]}, {"site": "O10", "mean": -2.25, "tensor": [[-2.69, -0.88, -0.83], [-0.63, -2.2, -0.62], [-0.68, -0.66, -1.85]]}]}, "ground_state": {"method": "r²SCAN", "program": "dft", "energy_above_hull_meV_per_atom": 0, "magnetic_order": "antiferromagnetic"}, "notes_on_the_results": {"notes": ["Where the gap without exact exchange is narrow or closed, as it is here, HSE06's electronic permittivity can be far off.", "The remaining notes are on the crystal's structure and ground state.", "The crystal's relaxation began in space group C2/m with 30 atoms in the primitive cell, and didn't keep that symmetry.", "The ground state's band edges weren't searched for again with spin–orbit coupling, so its gap with that may be too wide.", "Without a U, the gap in r²SCAN of a compound with moments on an open d shell can be several times too narrow."]}, "run_times": {"this_property": ["HSE06 single point (60 atoms, 12 k-points, spin-polarised): 3.6 min on 16 vCPUs (Intel Xeon).", "HSE06 DFPT permittivity and Born charges with their ground state (60 atoms, 12 k-points, further k-points of its own for the field's response, spin-polarised): 87 min on 32 vCPUs (Intel Xeon).", "Together these used 48 vCPU-hours."]}}